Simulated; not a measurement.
{"formula": "Y6Ir5", "space_group": "Immm", "property": "relaxed structure and formation energy", "method": {"name": "r²SCAN", "program": "our DFT code", "known_error": "On alloys and other crystals with few anions or none in our tests, it missed measured formation enthalpies by 0.05 eV per atom and volumes by 1.5% on average. Its competing phases and elements may have used any of our builds. Put on one zero, their energies agreed within 0.13 meV per atom in nine of ten, but about one magnetic run in fifty ended in another state."}, "notes": ["A learned potential took the relaxation's first steps, and DFT finished it. No distortion of lower symmetry was looked for, except any that an order of spins or orbitals brings, so the crystal may be unstable against one.", "The values with spin–orbit coupling rest on a further run, with no atom moved. All the others leave it out. In our tests on six compounds, our DFT code and VASP differed by 0.01 eV per atom on average in the coupling's effect on the formation energy.", "The hull is built from a list of measured and predicted phases of these elements, in the same method. Most of those were relaxed by a learned potential and then loosely by DFT, which in a few left the potential's cell as it was.", "In our tests the cohesive energies of 22 transition metals missed by 0.4 eV per atom on average, and a compound carries its elements' errors in proportion.", "The states at the Fermi level are averaged over about 0.1 eV.", "A label such as Y1 counts that element's sites, in the structure's order.", "The formation energy is relative to hcp Y (ferromagnetic in r²SCAN, unlike the real metal; the moments lower that metal by about 40 meV per Y atom) and fcc Ir.", "Our list of phases has no other structure of this formula, so none was compared."], "values": {"formation_energy_eV_per_atom": -0.85, "energy_above_hull_meV_per_atom": 11, "cohesive_energy_eV_per_atom": 6.34, "band_gap_eV": 0.0, "states_at_fermi_level_per_eV_per_atom": 0.42, "unenhanced_sommerfeld_coefficient_mJ_per_K2_per_mol_of_atoms": 0.98, "density_g_per_cm3": 10.48, "volume_Å3_per_atom": 21.53, "magnetic_order": "none", "formation_energy_with_spin_orbit_eV_per_atom": -0.826, "band_gap_with_spin_orbit_eV": 0.0, "states_at_fermi_level_with_spin_orbit_per_eV_per_atom": 0.38, "dimensions_of_bonding": 3, "is_polar": false, "nearest_neighbours_Å": {"Y–Ir": 2.94}, "neighbours": {"Y1": "6 Ir (4 at 2.95 and 2 at 2.96 Å) and 6 Y (1 at 3.33, 1 at 3.38 and 4 at 3.42 Å)", "Y2": "7 Ir (2 at 2.94, 4 at 2.95 and 1 at 2.96 Å) and 6 Y at 3.33 to 3.45 Å", "Ir1": "8 Y at 2.95 Å and 4 Ir at 3.42 Å", "Ir2": "8 Y (6 at 2.95 and 2 at 2.96 Å) and 6 Ir (2 at 3.35 and 4 at 3.42 Å)", "Ir3": "8 Y (4 at 2.94, 2 at 2.95 and 2 at 2.96 Å) and 4 Ir (2 at 3.35 and 2 at 3.42 Å)"}, "lowest_mixture_of_other_formulas": [{"formula": "Y4Ir3", "space_group": "R-3m", "share_of_atoms": 0.891, "formation_energy_eV_per_atom": -0.859, "structure_is_from": "Alexandria"}, {"formula": "YIr2", "space_group": "Fd-3m", "share_of_atoms": 0.109, "formation_energy_eV_per_atom": -0.872, "structure_is_from": "the Materials Project"}], "energy_above_that_mixture_meV_per_atom": 11}, "structure": {"cell": {"a": 4.845, "b": 6.708, "c": 14.576}, "sites": [["Y", "4g", 0, 0.2521, 0], ["Y", "8l", 0, 0.248, 0.3341], ["Ir", "2b", 0, 0.5, 0.5], ["Ir", "4i", 0, 0, 0.1658], ["Ir", "4j", 0.5, 0, 0.3319]], "relaxed_in": "r²SCAN", "before_relaxation": {"source": "a calculated one from the Alexandria database", "space_group": "Immm", "cell": {"a": 4.882, "b": 6.721, "c": 14.672}, "sites": [["Y", "4g", 0, 0.2519, 0], ["Y", "8l", 0, 0.2481, 0.3343], ["Ir", "2b", 0, 0.5, 0.5], ["Ir", "4i", 0, 0, 0.166], ["Ir", "4j", 0.5, 0, 0.3319]]}}, "notes_on_the_results": {"notes": ["The relaxed crystal is itself among the listed phases, one from Alexandria.", "No lower state came from starting with parallel spins. The first, coarse run had moments, which died in the relaxation."]}, "run_times": {"relaxation_and_ground_state": ["The learned potential PET-MAD, first guess at the structure, which DFT may not use (11 atoms): 13 s on 4 vCPUs (Intel Xeon).", "Our DFT code, r²SCAN single point, 5 runs (11 atoms): from 10 s (144 k-points, light settings) to 28 s (432 k-points) on 4 vCPUs, summing to 96 s.", "Our DFT code, r²SCAN relaxation (11 atoms, 160 k-points, spin-polarised, 5 steps): 21 s on 16 vCPUs (AMD EPYC).", "Our DFT code, r²SCAN relaxation (11 atoms, 160 k-points, spin-polarised, 5 steps): 46 s on 4 vCPUs (Intel Xeon 6975P-C).", "Our DFT code, r²SCAN single point with band energies (11 atoms, 192 k-points, bands at 175 k-points): 29 s on 4 vCPUs (AMD EPYC 9R45).", "Our DFT code, r²SCAN single point with density of states (11 atoms, 72 k-points, 576-point k-mesh for the density of states): 12 s on 4 vCPUs (Intel Xeon 6975P-C).", "Our DFT code, r²SCAN+SOC single point with density of states (11 atoms, 72 k-points, 576-point k-mesh for the density of states): 32 s on 16 vCPUs (AMD EPYC).", "Together these used 27 vCPU-minutes."]}}